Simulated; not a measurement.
{"formula": "Mg2TcN3", "space_group": "P-1", "property": "electric field gradients and quadrupole couplings", "method": {"name": "r²SCAN", "program": "dft", "known_error": "In our tests on 74 crystals, none a known magnet or with a U, 83 quadrupole couplings lay typically 10% from the measured ones, but small ones can be far off, and in four salts with nearly degenerate d orbitals Fe's Mössbauer splittings were mostly 1.6 to 3 times too large."}, "notes": ["The gradients are for atoms at rest. Vzz is the tensor's principal value of largest size. A coupling is the size of eQVzz/h, for the isotope's tabulated quadrupole moment Q (Stone, IAEA, INDC(NDS)-0833, 2021). A site's number counts its element's sites in the structure's order.", "The gradients are those of the magnetic state, whose order, uneven filling of the orbitals or slight distortion can give a site a gradient or an asymmetry that the structure's symmetry forbids. Where it makes a site's atoms differ, the largest is given. An NQR line leaves out the hyperfine field of that order, which would split it.", "The remaining notes are on the crystal's structure and ground state.", "r²SCAN can choose the wrong magnetic order, or give one to a crystal that really has none."], "caution": "The crystal's structure or ground state is in some doubt; see the notes after the results.", "values": {"sites": {"Mg1": {"Vzz_1e21_V_per_m2": 0.58, "asymmetry": 0.38, "isotope": "25Mg", "quadrupole_coupling_size_MHz": 2.8, "highest_NQR_line_MHz": 0.817}, "Mg2": {"Vzz_1e21_V_per_m2": -0.89, "asymmetry": 0.72, "isotope": "25Mg", "quadrupole_coupling_size_MHz": 4.28, "highest_NQR_line_MHz": 1.19}, "Tc": {"Vzz_1e21_V_per_m2": -7.59, "asymmetry": 0.28, "isotope": "99Tc", "quadrupole_coupling_size_MHz": 23.7, "highest_NQR_line_MHz": 3.92}, "N1": {"Vzz_1e21_V_per_m2": 1.69, "asymmetry": 0.41, "Vzz_axis": "at 18° to its shortest bond (to Tc)", "isotope": "14N", "quadrupole_coupling_size_MHz": 0.837, "highest_NQR_line_MHz": 0.714}, "N2": {"Vzz_1e21_V_per_m2": -3.13, "asymmetry": 0.5, "Vzz_axis": "at 89° to its shortest bond (to Tc)", "isotope": "14N", "quadrupole_coupling_size_MHz": 1.55, "highest_NQR_line_MHz": 1.35}, "N3": {"Vzz_1e21_V_per_m2": 2.05, "asymmetry": 0.41, "Vzz_axis": "at 41° to its shortest bond (to Tc)", "isotope": "14N", "quadrupole_coupling_size_MHz": 1.01, "highest_NQR_line_MHz": 0.865}}}, "structure": {"cell": {"a": 5.396, "b": 5.65, "c": 5.703, "alpha": 65.82, "beta": 65.41, "gamma": 67.57}, "sites": [["Mg", "2i", 0.0769, 0.4278, 0.2516], ["Mg", "2i", 0.4159, 0.7458, 0.587], ["Tc", "2i", 0.275, 0.9271, 0.0772], ["N", "2i", 0.0534, 0.7784, 0.9273], ["N", "2i", 0.258, 0.6163, 0.3807], ["N", "2i", 0.4206, 0.091, 0.2476]], "relaxed_in": "r²SCAN", "starting_structure": "a guess, made by putting other elements into another crystal's structure, and relaxing or resizing it with learned potentials"}, "ground_state": {"method": "r²SCAN", "program": "dft", "energy_above_hull_meV_per_atom": 0, "magnetic_order": "antiferromagnetic"}, "notes_on_the_results": {"notes": ["By Löwdin's projections, N1's p orbital along the axis of Vzz holds 1.40 electrons, and the two across it 1.57 each on average; N2's p orbital along the axis of Vzz holds 1.66 electrons, and the two across it 1.50 each on average; N3's p orbital along the axis of Vzz holds 1.40 electrons, and the two across it 1.55 each on average. These counts move charge from anions to cations, so they compare only between sites with like neighbours, and to about 0.03 electron. In our tests an imbalance of under 0.2 electron followed the gradient poorly.", "The remaining notes are on the crystal's structure and ground state.", "Without a U, the gap in r²SCAN of a compound with moments on an open d shell can be several times too narrow."]}, "run_times": {"this_property": ["r²SCAN single point with electric field gradients (24 atoms, 168 k-points, spin-polarised): 63 s on 16 vCPUs (AMD EPYC).", "r²SCAN single point (24 atoms, 168 k-points, spin-polarised): 2.3 min on 16 vCPUs (Intel Xeon).", "Together these used 53 vCPU-minutes."]}}